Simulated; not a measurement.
{"formula": "Rb3ErTm2Te6", "space_group": "C2/m", "property": "refractive index and optical absorption", "method": {"name": "r²SCAN+rVV10 by independent particles, moved to HSE06's gap, without excitons, local fields, phonons or spin–orbit coupling", "program": "our DFT code", "known_error": "We have no test with 4f electrons held in the core, and in our tests on 54 other crystals with direct gaps over 1.2 eV, it missed the refractive index measured below the gap by 3% on average."}, "notes": ["If p, d or f levels of Te form a band edge, spin–orbit coupling mixes them, which can brighten a weak or forbidden transition, though not one that parity forbids. The 4f electrons of Er and Tm are held in the core, so every transition from or to them is missing, and the real crystal can absorb light below these onsets.", "Spin–orbit coupling, which is left out, may lower the onsets.", "The onsets share the error of HSE06's gap. In our tests on six semiconductors with 4f electrons in the core, HSE06's gap was narrower than the measured one, mostly an edge of absorption, by 0.35 eV on average and by up to 0.6.", "Coordinates of k are in the reciprocal axes of the conventional cell.", "The remaining notes are on the crystal's structure and ground state.", "Er and Tm are calculated as trivalent, with their 4f electrons held in the core, so those moments and levels are left out. Their PAW files are pslibrary's, regenerated with an added f projector that was set by agreement with VASP.", "Tm's empty 4f level may really lie below the conduction band, and narrow the gap.", "The ground state leaves out spin–orbit coupling, which may narrow its gap.", "The gap in r²SCAN+rVV10 is typically 20 to 30% too narrow, by our tests."], "values": {"refractive_index_at_long_wavelengths": 2.46, "electronic_permittivity": 6.05, "refractive_index_at_589_nm": 2.72, "refractive_index_at_589_nm_by_polarisation": {"perpendicular to the ab plane": 2.55, "along b": 2.8, "along a": 2.8}, "birefringence_at_long_wavelengths": 0.141, "birefringence_at_589_nm": 0.243, "abbe_number": null, "onset_of_direct_absorption_at_1_per_μm_eV": 3.02, "onset_above_band_gap_eV": 1.04, "onset_of_direct_absorption_at_10_per_μm_eV": 3.07, "direct_absorption_at_589_nm_per_μm": 0, "efficiency_of_an_ideal_solar_cell_0.5_μm_thick_by_direct_absorption_percent": 2.7}, "structure": {"cell": {"a": 7.68, "b": 13.302, "c": 8.806, "beta": 106.9}, "sites": [["Rb", "2a", 0, 0, 0], ["Rb", "4g", 0, 0.3337, 0], ["Er", "2d", 0, 0.5, 0.5], ["Tm", "4h", 0, 0.1667, 0.5], ["Te", "4i", 0.2321, 0, 0.6992], ["Te", "8j", 0.2336, 0.3328, 0.6993]], "relaxed_in": "r²SCAN+rVV10", "starting_structure": "a calculated one from the Alexandria database"}, "ground_state": {"method": "r²SCAN+rVV10", "program": "our DFT code", "energy_above_hull_meV_per_atom": 0, "magnetic_order_without_4f_moments": "none"}, "notes_on_the_results": {"notes": ["Every transition is moved up by 0.41 eV, which makes the least direct gap 2.70 eV, as in HSE06. The band gap in HSE06 is 1.99 eV, and without phonons nothing is absorbed between the two.", "The transition across r²SCAN+rVV10's least direct gap, at a point near k = (0, 0.84, 0), is forbidden or nearly so: its Kane energy 2|p|²/m is under 0.01 eV. The first transition at that point whose mean Kane energy is 1 eV or more lies 0.56 eV higher.", "Direct absorption that is under 1 per μm, but can still matter in a thick piece, begins at the least direct gap of 2.70 eV.", "Up to 10 eV, the mean ε₂, smoothed by 0.1 eV, has peaks of 11 at 3.4 eV, 8.7 at 5.6 eV and 8.9 at 6.5 eV.", "The mean index rises by 0.2842 from 656 to 486 nm, for an Abbe number of 6.1, which doesn't count, since the crystal absorbs at or near those wavelengths.", "Sunlight (AM1.5G) offers 14.9 mA/cm² above the band gap of 1.99 eV, of which a film 500 nm thick on a mirror, with no reflection at its front, absorbs 1.8 by direct transitions. With only the radiative loss of a perfect absorber with that gap, a film's efficiency would be 2.7%. With so indirect a gap a real film also absorbs with a phonon's help, as silicon does, and could be far more efficient."]}, "run_times": {"this_property": ["Our DFT code, HSE06 single point with band energies (12 atoms, 3×3×3 k-mesh, bands at 6 k-points): 3.9 min on 16 vCPUs (Intel Xeon).", "Our DFT code, r²SCAN+rVV10 single point with independent-particle optics (12 atoms, 45 k-points, 167 bands, k·p interpolation between the k-points): 3.1 min on 4 vCPUs (Intel Xeon).", "Our DFT code, r²SCAN+rVV10 single point with independent-particle optics (12 atoms, 45 k-points, 1 k-point for the optics, 40 empty bands): 51 s on 4 vCPUs (Intel Xeon).", "Together these used 78 vCPU-minutes."]}}